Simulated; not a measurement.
{"formula": "Gd3BiO3", "space_group": "C2/m", "property": "relaxed structure and formation energy", "method": {"name": "r²SCAN", "program": "dft", "known_error": "On oxides and halides in our tests, it missed measured formation enthalpies by 0.07 eV per atom and volumes by 1% on average. Its competing phases and elements may have used one too. Put on one zero, their energies agreed within 0.13 meV per atom in nine of ten, but about one magnetic run in fifty ended in another state."}, "notes": ["A learned potential took the relaxation's first steps, and DFT finished it. No distortion of lower symmetry was looked for, except any that an order of spins or orbitals brings, so the crystal may be unstable against one.", "The values with spin–orbit coupling rest on a further run, with no atom moved and the spins started along c. All the others leave it out.", "The hull is built from a list of measured and predicted phases of these elements, in the same method. Most of those were relaxed by a learned potential and then loosely by DFT, which in a few left the potential's cell as it was.", "Without spin–orbit coupling, which lowers free atoms of Tl, Pb, Bi and Po, the cohesive energy is too high.", "A label such as Gd1 counts that element's sites, in the structure's order.", "The formation energy is relative to ferromagnetic hcp Gd, rhombohedral Bi and O₂ molecules.", "Our list of phases has no other structure of this formula, so none was compared.", "Its gap is called direct or indirect in the zone of the magnetic cell, which is twice as large as the crystal's primitive cell and folds its bands.", "r²SCAN can choose the wrong magnetic order, or give one to a crystal that really has none."], "caution": "Some of these results are doubtful; see the notes after them.", "values": {"formation_energy_eV_per_atom": -2.962, "energy_above_hull_meV_per_atom": 8, "cohesive_energy_eV_per_atom": 6.23, "band_gap_eV": 0.58, "gap_is_direct": false, "least_direct_gap_eV": 0.69, "density_g_per_cm3": 8.81, "volume_Å3_per_atom": 19.63, "magnetic_order": "antiferromagnetic", "kind_of_order_is_decided_in_this_method": true, "net_moment_μB_per_formula_unit": 0.0, "formation_energy_with_spin_orbit_eV_per_atom": -2.953, "band_gap_with_spin_orbit_eV": 0.51, "dimensions_of_bonding": 3, "is_polar": false, "nearest_neighbours_Å": {"Gd–O": 2.24, "Gd–Bi": 3.25}, "neighbours": {"Gd1": "4 O (2 at 2.28, 1 at 2.29 and 1 at 2.63 Å) and 4 Bi (2 at 3.45 and 2 at 3.48 Å)", "Gd2": "4 O (1 at 2.24, 2 at 2.30 and 1 at 2.47 Å) and 2 Bi at 3.25 Å [GdO₄, with angles of 85, 99, 119 and 174°]", "Gd3": "4 O (1 at 2.24, 2 at 2.29 and 1 at 2.34 Å) and 2 Bi at 3.31 Å [GdO₄, with angles of 84, 103, 119 and 167°]", "Bi": "8 Gd at 3.25 to 3.48 Å", "O1": "4 Gd (1 at 2.24, 2 at 2.29 and 1 at 2.63 Å)", "O2": "4 Gd (1 at 2.24, 2 at 2.28 and 1 at 2.29 Å)", "O3": "4 Gd (2 at 2.30, 1 at 2.34 and 1 at 2.47 Å)"}, "shortest_distances_of_other_pairs_Å": {"Gd–Gd": 3.53, "Bi–Bi": 3.94}, "lowest_mixture_of_other_formulas": [{"formula": "Gd2O3", "space_group": "Ia-3", "share_of_atoms": 0.714, "formation_energy_eV_per_atom": -3.722, "structure_is_from": "the Materials Project"}, {"formula": "GdBi", "space_group": "Fm-3m", "share_of_atoms": 0.286, "formation_energy_eV_per_atom": -1.09, "structure_is_from": "the Materials Project"}], "energy_above_that_mixture_meV_per_atom": 8}, "structure": {"cell": {"a": 13.318, "b": 3.954, "c": 11.894, "beta": 118.65}, "sites": [["Gd", "4i", 0.1212, 0, 0.4404], ["Gd", "4i", 0.1292, 0, 0.9024], ["Gd", "4i", 0.3472, 0, 0.7953], ["Bi", "4i", 0.3797, 0, 0.3194], ["O", "4i", 0.0625, 0, 0.1957], ["O", "4i", 0.3105, 0, 0.5912], ["O", "4i", 0.3391, 0, 0.9874]], "relaxed_in": "r²SCAN", "before_relaxation": {"source": "a calculated one from the Materials Project", "space_group": "C2/m", "cell": {"a": 13.323, "b": 3.958, "c": 11.901, "beta": 118.6}, "sites": [["Gd", "4i", 0.1212, 0, 0.4396], ["Gd", "4i", 0.1291, 0, 0.9027], ["Gd", "4i", 0.3462, 0, 0.7952], ["Bi", "4i", 0.3806, 0, 0.3199], ["O", "4i", 0.063, 0, 0.1953], ["O", "4i", 0.31, 0, 0.5914], ["O", "4i", 0.338, 0, 0.9869]]}}, "notes_on_the_results": {"notes": ["Through its 4 O, Gd1 shares edges with 4 Gd, and corners with 4 Gd (Gd–O–Gd 104 to 120°). Through their 4 O, Gd2 and Gd3 each share edges with 2 Gd, and corners with 8 Gd (Gd–O–Gd 100 to 119°). That count leaves out Bi.", "The relaxed crystal is itself among the listed phases, one from the Materials Project, and the Materials Project or the COD lists a sample in its space group.", "Spin–orbit coupling changes the gap by at most a third, and on average narrows the direct gaps by under a third of the least one, so the bands are taken not to be inverted by it. Its band edges weren't searched for again with spin–orbit coupling, so its gap with that may be too wide.", "At its size, the gap in r²SCAN is typically 20 to 40% too narrow, by our tests, and can be under half the real one."]}, "run_times": {"relaxation_and_ground_state": ["r²SCAN single point, 2 runs (14 atoms, spin-polarised): 21 s (36 k-points) and 62 s (160 k-points) on 4 vCPUs (Intel Xeon).", "r²SCAN single point, 44 runs (spin-polarised): from 8 s (14 atoms, 100 k-points, light settings) to 34 s (28 atoms, 80 k-points) on 16 vCPUs, summing to 12 min.", "r²SCAN relaxation (14 atoms, 160 k-points, spin-polarised, 7 steps): 8.9 min on 4 vCPUs (AMD EPYC 7R43).", "r²SCAN single point with band energies, 4 runs (28 atoms, spin-polarised): from 26 s (24 k-points, bands at 14 k-points) to 2.3 min (80 k-points, bands at 145 k-points) on 16 vCPUs (AMD EPYC), summing to 4.5 min.", "r²SCAN+SOC single point with band energies (28 atoms, 24 k-points, bands at 14 k-points): 18 min on 16 vCPUs (AMD EPYC).", "Together these used 9.8 vCPU-hours."]}}